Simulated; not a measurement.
{"material": "amorphous Fe₆₇Y₂₀B₁₃", "nominal_atomic_percent": {"B": 13.0, "Fe": 67.0, "Y": 20.0}, "how_its_cells_were_made": "The learned potential PET-OMat-S 1.0 cooled 4 melts of about 100 atoms (starting temperature 3000 to 3500 K) at 82 to 97 K/ps, with its pressure corrected to DFT's, to 45% of their starting temperature, and then to 300 K in a few ps. VASP, in r²SCAN at one k-point, with collinear spin from a ferromagnetic start, then relaxed each glass's atoms and volume at 0 K. So fast a quench leaves more disorder than a real glass has, and the composition may really crystallise or unmix.", "cell": "Number 3 of 4. One cell's values scatter about the glass's.", "atoms_in_the_cell": {"B": 13, "Fe": 65, "Y": 19}, "structure": {"method": "A learned potential's quench, relaxed in r²SCAN by VASP.", "cubic_cell_side_angstrom": 11.245, "positions_angstrom": {"B": [[11.03, 8.84, 4.86], [5.92, 9.55, 4.31], [10.56, 2.26, 10.9], [7.89, 6.45, 9.98], [0.52, 5.56, 0.4], [7.83, 1.18, 6.4], [3.02, 10.45, 10.11], [10.77, 4.78, 3.48], [10.65, 1.5, 4.14], [6.77, 9.2, 5.74], [6.78, 0.98, 3.15], [1.4, 7.0, 2.83], [0.97, 1.09, 3.48]], "Fe": [[10.04, 6.63, 10.56], [2.32, 10.72, 3.39], [1.92, 2.37, 2.13], [9.95, 0.35, 10.18], [4.82, 0.02, 3.36], [9.91, 1.87, 6.18], [0.8, 3.12, 4.17], [9.87, 9.25, 0.79], [4.51, 7.86, 1.16], [5.77, 7.53, 4.76], [4.05, 6.64, 10.27], [1.69, 5.47, 4.57], [4.97, 9.19, 10.45], [10.43, 6.36, 1.9], [1.23, 5.02, 2.33], [8.39, 7.35, 1.0], [1.8, 8.22, 4.57], [3.32, 5.61, 8.22], [7.43, 2.91, 2.97], [2.27, 0.11, 8.1], [7.11, 5.56, 4.96], [2.64, 8.63, 10.94], [3.36, 4.04, 2.96], [10.85, 4.27, 10.36], [10.37, 2.69, 8.59], [8.12, 7.41, 6.19], [1.51, 6.33, 6.74], [8.62, 2.58, 10.08], [4.27, 8.93, 3.34], [6.65, 0.05, 5.04], [3.5, 1.14, 10.02], [5.38, 2.31, 4.18], [8.62, 0.99, 4.34], [0.6, 7.76, 0.61], [1.57, 6.45, 9.94], [0.94, 9.84, 6.33], [3.71, 6.53, 3.24], [6.69, 10.63, 7.41], [10.96, 6.78, 4.23], [3.84, 10.45, 1.05], [5.8, 4.63, 3.17], [7.27, 5.11, 7.24], [0.94, 1.53, 9.77], [4.8, 5.35, 1.08], [11.15, 5.73, 8.46], [8.81, 4.78, 9.13], [0.98, 0.9, 5.64], [11.19, 0.47, 7.85], [10.76, 7.66, 6.55], [9.6, 3.16, 3.69], [2.56, 6.37, 1.0], [10.97, 3.44, 1.48], [0.1, 8.77, 2.75], [6.3, 7.05, 11.09], [6.4, 6.82, 2.44], [8.65, 0.74, 8.32], [7.49, 3.09, 5.36], [7.94, 2.91, 7.74], [9.06, 6.97, 8.29], [11.03, 10.71, 4.02], [4.57, 10.67, 8.63], [3.56, 7.24, 5.73], [8.69, 5.45, 3.32], [2.37, 8.64, 2.07], [3.0, 1.81, 4.28]], "Y": [[8.0, 9.19, 9.82], [5.79, 4.35, 9.57], [1.66, 3.2, 7.32], [2.76, 8.43, 8.15], [4.92, 2.17, 1.46], [6.62, 9.78, 1.68], [9.22, 0.98, 1.63], [4.48, 4.71, 5.69], [5.22, 1.85, 7.19], [8.08, 4.59, 0.78], [6.45, 0.75, 10.19], [9.25, 10.14, 6.4], [9.94, 4.81, 6.12], [1.06, 11.05, 0.81], [3.9, 10.32, 5.83], [11.23, 9.08, 9.28], [2.46, 3.86, 10.81], [8.65, 8.46, 3.72], [5.86, 7.56, 7.86]]}}, "density": {"method": "The volume that VASP's r²SCAN gave after the learned potential's quench.", "known_error": "Against 31 measured amorphous metals it was 3% high on average, and its root-mean-square error in a change was 9%.", "g_per_cm3": 6.38}}